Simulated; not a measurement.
{"formula": "MgGaAlS4", "space_group": "Imma", "property": "band gap under pressure", "method": {"name": "r²SCAN, from cells of slightly less and more volume with the shape and atoms relaxed, at 0 K", "program": "dft", "known_error": "In our tests of r²SCAN on nine mostly stiff crystals without moments, the gap's dE/d ln V was on average 1.0 eV from the measured one and its dE/dP 7 meV per GPa, though a soft crystal's error per GPa can be many times that."}, "notes": ["The remaining notes are on the crystal's structure and ground state.", "The gap in r²SCAN is typically 20 to 30% too narrow, by our tests."], "structure": {"cell": {"a": 7.135, "b": 7.245, "c": 10.152}, "sites": [["Mg", "4c", 0.25, 0.25, 0.25], ["Ga", "4e", 0, 0.25, 0.6367], ["Al", "4a", 0, 0, 0], ["S", "8h", 0, 0.0083, 0.2361], ["S", "8i", 0.2338, 0.25, 0.0003]], "relaxed_in": "r²SCAN", "starting_structure": "a calculated one from the Alexandria database"}, "values": {"gap_slope_with_pressure_meV_per_GPa": 39.3, "gap_slope_with_log_volume_eV": -3.45, "least_direct_gap_slope_with_log_volume_eV": -3.41, "hydrostatic_bulk_modulus_GPa": 87.8}, "ground_state": {"method": "r²SCAN", "program": "dft", "energy_above_hull_meV_per_atom": 42, "band_gap_eV": 1.33, "magnetic_order": "none"}, "notes_on_the_results": {"notes": ["With 2% less and more volume (steps of 0.02 in ln V), and the shape and atoms relaxed, the pressure changes by +1.83 and −1.68 GPa, which is a bulk modulus of 87.8 GPa. Each 1% of volume changes a by 0.36%, b by 0.32% and c by 0.31%.", "The r²SCAN gap changes by +66 meV when squeezed and by −72 meV when stretched, so dE/d ln V is −3.45 eV and dE/dP is 39.3 meV per GPa.", "The least direct gap changes by +65 meV when squeezed and by −71 meV when stretched, so its dE/d ln V is −3.41 eV and its dE/dP is 38.8 meV per GPa."]}, "run_times": {"this_property": ["r²SCAN relaxation in a fixed cell, 6 runs (14 atoms, 144 k-points): from 7 s (3 steps) to 18 s (2 steps) on 16 vCPUs, summing to 72 s.", "r²SCAN single point with band energies, 3 runs (14 atoms, 48 k-points): from 10 s (bands at 19 k-points) to 14 s (bands at 20 k-points) on 4 vCPUs (Intel Xeon), summing to 37 s.", "Together these used 22 vCPU-minutes."]}}